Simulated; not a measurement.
{"formula": "Sc2Se3", "space_group": "C2/m", "property": "point defect", "of": {"defect": "Hf on Sc's site", "site": ["Sc", "4g", 0, 0.3339, 0]}, "method": {"name": "r²SCAN supercell at one k-point, searched from several starting structures in PBEsol, corrected for its size, and set against HSE06's band edges", "program": "VASP 6.6.1, with our DFT code for the band edges and the permittivity, and pydefect 0.10.1 for the correction"}, "notes": ["Charges from +1 to −1 were calculated, in a supercell of 50 atoms whose images lie 10.9 Å apart. There, at one mean-value k-point, away from Γ, VASP relaxed twelve defect structures with PBEsol, and then, with r²SCAN, the best at each charge that the defect held. A relaxation stops, often at its first step in the second functional, once it is predicted to gain under 4 meV more in the first or 8 meV in the second, and that gain is counted. One that runs out of steps may have up to 50 meV left. The size correction (after Kumagai and Oba) uses a static permittivity of 22 to 24 by axis. Of three sites it is on the one that is lowest at a charge of +1, by 0.04 and 0.14 eV in PBEsol. Its other charges were started only there, and on another site its levels may differ.", "Only the nearest neighbours are listed, so longer bonds may be left out."], "caution": "Some of these results are doubtful; see the notes after them.", "values": {"host_band_gap_eV": 1.4, "stable_charges": [1, 0], "transition_levels": [{"charges": "+1/0", "above_valence_band_eV": 1.39, "below_conduction_band_eV": 0.01, "kind": "shallow donor"}], "formation_energy_with_fermi_level_at_valence_band_top_eV": {"+1": -1.33, "0": 0.06}, "formation_energy_with_fermi_level_in_mid_gap_eV": -0.63, "growth_for_these_energies": {"favours_the_defect": "most", "chemical_potentials_from_elements_at_0_K_eV": {"Hf": -0.67, "Sc": -1.93}, "in_equilibrium_with": ["solid Sc₃Se₄ (structure by analogy)", "solid HfSe₂ from the Materials Project"]}}, "structure": {"cell": {"a": 6.67, "b": 11.542, "c": 6.666, "beta": 109.55}, "sites": [["Sc", "2a", 0, 0, 0], ["Sc", "2d", 0, 0.5, 0.5], ["Sc", "4g", 0, 0.3339, 0], ["Se", "4i", 0.2565, 0, 0.7514], ["Se", "8j", 0.2487, 0.3362, 0.7553]], "relaxed_in": "r²SCAN", "starting_structure": "a calculated one from the Alexandria database"}, "ground_state": {"method": "r²SCAN", "program": "our DFT code", "energy_above_hull_meV_per_atom": 0, "magnetic_order": "none"}, "notes_on_the_results": {"notes": ["Aligned by the mean electrostatic potential, HSE06's valence-band top lies 0.20 eV below r²SCAN's, and its conduction-band bottom 0.27 eV above r²SCAN's, whose gap is 0.94 eV with the supercell's settings. Unless it is said below, a deep level stays put while those edges move, so its depth changes by that edge's shift.", "The level (+1/0) is shallow: no deeper state of its electron was found by a search that began in PBEsol, and a hydrogen-like model with a calculated band mass of 0.44 free-electron masses binds it by roughly 0.012 eV.", "At a charge of +1, it has 6 Se at 2.65 to 2.68 Å, where Sc had 6 Se at 2.69 to 2.74 Å.", "Where Hf has a partly filled d or f shell, its levels are less sure, since r²SCAN misplaces such a shell. At a charge of −1 the extra electrons spread widely from each of the search's usual starting structures that settled in PBEsol, whose conduction band lies too low. So four distorted starting structures were relaxed again at a k-point where that band lies 0.36 eV higher. None gave a settled structure with those electrons localised in the gap. A DX centre isn't ruled out.", "With the Fermi level less than 1.33 eV above the valence-band top its energy is below zero, so it would form until it had pushed the Fermi level back.", "Another form of this crystal is 2 meV per atom lower, so this one may be unstable to a distortion that this supercell can't hold.", "The remaining notes are on the crystal's structure and ground state.", "At its size, the gap in r²SCAN is typically 20 to 40% too narrow, by our tests, and can be under half the real one."], "on_the_method": {"known_error": "Twenty donors' levels were 0.15 eV from measured ones on average, but the seven deeper than 0.1 eV were 0.4 off and the worst 1.4; formation energies were 0.5 eV off for Schottky and Frenkel pairs, nearly all in halides, and a like calculation of neutral oxygen vacancies was 0.8 eV off."}}, "run_times": {"this_property": ["Our DFT code, r²SCAN single point (10 atoms, 36 k-points): 6 s on 4 vCPUs (AMD EPYC).", "Our DFT code, HSE06 single point (10 atoms, 4×4×4 k-mesh): 45 s on 16 vCPUs (AMD EPYC).", "Our DFT code, r²SCAN single point with band energies (10 atoms, 84 k-points, bands at 4 k-points): 13 s on 4 vCPUs (AMD EPYC).", "Our DFT code, r²SCAN DFPT Γ-point phonons, permittivity and Born charges with their ground state (10 atoms, 4×4×4 k-mesh, 6×6×6 k-mesh for the density and further k-points of its own for the field's response): 92 s on 16 vCPUs (AMD EPYC).", "pydefect, finite-size charge corrections, 11 runs: 2 to 3 s each on 4 vCPUs (AMD EPYC), summing to 28 s.", "Its runs, timed or not, include those on the perfect crystal, and any on an element, but not those behind its hull of competing phases."]}}